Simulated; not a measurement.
{"defect": "a vacancy of O", "place": "5.9 Å into the orthorhombic HfO₂ from interface 1, orthorhombic HfO₂(100) under amorphous Al₂O₃", "stack": "orthorhombic HfO₂(100) on amorphous Al₂O₃", "series": ["the vacancy at site 60 in a stack of orthorhombic Hf₀.₅Zr₀.₅O₂(100) on amorphous Al₂O₃, and in stacks of the same bonding, by the share of Zr among Hf and Zr"], "model": "The clean cell has 285 atoms and is 11.3 × 11.3 Å in the plane. It repeats 13 Å of orthorhombic HfO₂ and 11 Å of amorphous Al₂O₃, with no vacuum. The periodic stack has 13 Å of orthorhombic HfO₂(100), at its own lattice, and 11 Å of amorphous Al₂O₃, with two abrupt interfaces and no hydrogen. The crystal's longest axis is normal to the interfaces, so it is polarised along them, and not across them. The glass was melted and quenched between the crystal's faces, with springs to keep the crystal whole, on the learned potential NEP89, and then annealed on the learned potential PET-MAD, while a restraint kept the layers from polarising along the normal. This one was chosen from 8 that r²SCAN relaxed, by their energies, gaps, built-in fields and odd coordinations. r²SCAN aged it by keeping whichever of 280 local disturbances lowered it, and relaxed its atoms and its period. It is one model of many possible local structures.", "method": "Plane-wave PAW DFT in our DFT code, with waves that fade out about a cutoff of 510 eV and end at 561, the one k-point (¼, ¼, ¼) and 0.01 eV of Gaussian smearing. The meta-GGA r²SCAN and the screened hybrid HSE06 each relaxed all the atoms, at a fixed lattice. The learned potential PET-MAD, which knows no charge, relaxed 34 starts near this site and proposed 2 forms. Rough neutral single points, and then the relaxed states' orbitals, suggested which charges could be stable with the Fermi level between about 0.0 and 6.0 eV on HSE06's scale below. No charge past ±4 was tried, nor past ±2 in a cell that differs from the clean one only by an O atom or an added H. r²SCAN relaxed the likeliest forms, and some that were built by rule, with the charge +2, +1, 0, −1 or −2. In each charge that it held, it also relaxed any new form among the lowest two that another learned potential found from those forms and 32 or more distortions. That search had two rounds, whose starts and forms are counted together, repeats included. The second had more and other distortions, and handed up to twice as many forms to r²SCAN. HSE06 relaxed the lowest of them and further starts, with the charge +2, +1, 0, −1 or −2. Each charge's lowest state was then solved again, in every functional, with a free spin and a search for lower electronic states. A charge counts only if it stays at the defect. Its periodic images are removed by this study's own solution of Komsa and Pasquarello's model, with a Gaussian charge and a fitted dipole between layers of calculated permittivity, lined up at the far atoms. As a check, HSE06 relaxed each state again in a cell of twice the area, without that search. A layer's band edges are calculated apart, in the same functional on a k-mesh, and lined up by the potential at its inner atoms. They are the bulk material's, and lack a thin layer's confinement, though a monolayer's are those of the lone sheet. A crystal's have r²SCAN's shift from spin–orbit coupling, which nothing else has, and a glass's lie in the tails of its bands. No energy has vibrations or temperature.", "known_errors": "Against 10 measured levels of dangling bonds at Si and SiC under SiO₂, HSE06 was 0.58 eV off on average (28% of the gap). That failed our check, as it did no better between like cases than predicting no change. On Si its +1/0 levels were on average 0.31 eV too low (28%), and its 0/−1 levels 0.13 eV too high (12%). On SiC those of a C adatom over a second-layer C, which may not be the measured centre, were 2.01 eV too high (62%). Against 46 measured levels of main-group defects in bulk crystals, placed in the middle of such stacks' channels, HSE06 gave a value for 43, and was 0.13 eV off on average (7% of the gap). That missed our marks, but beat predicting no change between like cases. Against 24 measured levels of transition metals placed likewise, HSE06 was 0.18 eV off on average (13% of the gap). That passed our check. Against 9 measured levels in insulators, which are less surely assigned, HSE06 gave a value for 7, and was 0.54 eV off on average (8% of the insulator's calculated gap), mostly too low. That missed our marks, but beat predicting no change between like cases. Against 36 measured valence offsets at insulators, HSE06 was 0.73 eV off on average (36% of their size), mostly too low. That missed our marks, but beat predicting no change between like cases. HSE06's isotropic hyperfine couplings were a median of 22% from 9 measured ones. That missed our marks, but beat predicting no change between like cases. This stack's HSE06 barrier for electrons from orthorhombic HfO₂ into amorphous Al₂O₃, as a mean over its interfaces, is 0.45 eV (164%) under the difference of their measured barriers on Si, and has the opposite sign, so which side's band edge is the higher is probably wrong here. A 4×4 k-mesh moved r²SCAN's formation energies of seven defects by up to 0.03 eV (about 1%) in a stack on Si that is 12 Å wide, and a Si vacancy's by 0.18 eV (about 5%) in one of 11 Å. The search for forms had one round unless the method says two, and it can miss a lower one, above all in a glass. After one round, a harder search put some charge over 0.1 eV lower in r²SCAN in 18 of 70 random defects, by 0.55 eV on average (19% of those formation energies) and up to 1.3. After two, a third round did so in 8 of 50 others, by 0.47 eV on average (23% of those formation energies) and up to 1.0. A state with fewer than two unpaired electrons had our DFT code's light search for lower electronic states, and its standard one lowered none of 180 such states. In 139 defects, VASP's r²SCAN levels on the same structures differed by 0.02 eV on average (0.8% of the first layer's HSE06 gap).", "notes": ["In HSE06's charge +2 every held start rebonded, so that the defect left the site at which it was made, or spread into the glass. A level to a charge that stayed includes that rearrangement, which needn't be undone when the carrier returns.", "In HSE06 the valence band of amorphous Al₂O₃ reaches into the gap of orthorhombic HfO₂, to 0.27 eV, so a level or a Fermi level under that lies in that band.", "In HSE06 the conduction band of amorphous Al₂O₃ reaches into the gap of orthorhombic HfO₂, to 5.71 eV, so a level or a Fermi level over that lies in that band."], "conventions": "Edges, levels and orbitals count from each functional's own valence edge of orthorhombic HfO₂, where that layer comes nearest to the defect. A formation energy has the Fermi level there, and exchanges atoms with O₂ molecules. Atoms keep their numbers in the clean stack. The near atoms' places count from the defect's centre, with z across the layers. Each is at its periodic image nearest that, so a bond may cross the cell's edge. An IAO charge is an atom's charge in our DFT code's intrinsic atomic orbitals. A distortion includes any shift of whole layers against each other, which so small a cell can exaggerate.", "the_site_in_the_clean_stack_in_HSE06": {"atoms": [{"atom": "O60", "bonds_angstrom": ["Hf 2.037", "Hf 2.115", "Hf 2.131"], "bond_angles_degrees": [106.8, 125.4, 127.5], "iao_charge": -0.78}], "distances_between_its_neighbours_angstrom": [3.41, 3.69, 3.74]}, "band_edges_eV": {"HSE06": {"orthorhombic HfO₂": {"valence": 0.0, "conduction": 6.03}, "amorphous Al₂O₃": {"valence": 0.27, "conduction": 5.71}}, "HISS": {"orthorhombic HfO₂": {"valence": 0.0, "conduction": 6.91}, "amorphous Al₂O₃": {"valence": 0.26, "conduction": 6.77}}, "TASK": {"orthorhombic HfO₂": {"valence": 0.0, "conduction": 5.81}, "amorphous Al₂O₃": {"valence": 0.37, "conduction": 6.49}}, "r²SCAN": {"orthorhombic HfO₂": {"valence": 0.0, "conduction": 4.89}, "amorphous Al₂O₃": {"valence": 0.34, "conduction": 4.71}}, "G₀W₀ from HSE06, in the bulk crystal, on HSE06's scale, with no like correction to the defect's levels": {"known_error": "G₀W₀'s edges aren't shown to be better than the hybrids'. It has no vertex terms or vibrations, its gap of Si is 1.41 eV, or 26% over the 1.12 measured at room temperature, and a start from r²SCAN made seven crystals' gaps 6 to 15% narrower.", "orthorhombic HfO₂": {"valence": -0.82, "conduction": 6.08}}}, "lowest held charges as the Fermi level rises through the gap of orthorhombic HfO₂": {"HSE06": ["+2", "0", "−2"], "HISS": ["+2", "0", "−2"], "TASK": ["+2", "0", "−2"], "r²SCAN": ["+2", "0", "−2"]}, "charge_transition_levels": [{"charges": "+2/+1", "eV": {"HSE06": 5.25, "HISS": 5.96, "TASK": 5.17, "r²SCAN": 4.45}, "against orthorhombic HfO₂": {"in the gap": ["HSE06", "HISS", "TASK", "r²SCAN"]}, "in_HSE06": {"both_charges_can_be_the_lowest": false, "mass_weighted_distortion_angstrom_root_u": 15.8, "note": "The two charges differ in their bonds, so the distortion and any relaxation energy include that rebonding, which may have a barrier.", "from the edges of orthorhombic HfO₂, eV": {"over_valence": 5.25, "under_conduction": 0.78}, "from the edges of amorphous Al₂O₃, eV": {"over_valence": 4.98, "under_conduction": 0.46}, "at the fixed atoms of charge +1": {"vertical_level_eV": 2.52}, "eV in a cell of twice the area": 5.13}}, {"charges": "+2/0", "eV": {"HSE06": 4.7, "HISS": 5.39, "TASK": 4.47, "r²SCAN": 3.92}, "against orthorhombic HfO₂": {"in the gap": ["HSE06", "HISS", "TASK", "r²SCAN"]}, "in_HSE06": {"both_charges_can_be_the_lowest": true, "mass_weighted_distortion_angstrom_root_u": 16.0, "note": "The two charges differ in their bonds, so the distortion and any relaxation energy include that rebonding, which may have a barrier.", "from the edges of orthorhombic HfO₂, eV": {"over_valence": 4.7, "under_conduction": 1.33}, "from the edges of amorphous Al₂O₃, eV": {"over_valence": 4.43, "under_conduction": 1.01}, "eV in a cell of twice the area": 4.64}}, {"charges": "+1/0", "eV": {"HSE06": 4.15, "HISS": 4.82, "TASK": 3.78, "r²SCAN": 3.4}, "against orthorhombic HfO₂": {"in the gap": ["HSE06", "HISS", "TASK", "r²SCAN"]}, "in_HSE06": {"both_charges_can_be_the_lowest": false, "mass_weighted_distortion_angstrom_root_u": 3.7, "from the edges of orthorhombic HfO₂, eV": {"over_valence": 4.15, "under_conduction": 1.88}, "from the edges of amorphous Al₂O₃, eV": {"over_valence": 3.88, "under_conduction": 1.56}, "at the fixed atoms of charge +1": {"vertical_level_eV": 5.15, "relaxation_energy_eV": 1.0}, "at the fixed atoms of charge 0": {"vertical_level_eV": 3.07, "relaxation_energy_eV": 1.08}, "eV in a cell of twice the area": 4.14}}, {"charges": "0/−1", "eV": {"HSE06": 5.31, "HISS": 6.07, "TASK": 4.9, "r²SCAN": 4.45}, "against orthorhombic HfO₂": {"in the gap": ["HSE06", "HISS", "TASK", "r²SCAN"]}, "in_HSE06": {"both_charges_can_be_the_lowest": false, "mass_weighted_distortion_angstrom_root_u": 6.8, "note": "The two charges differ in their bonds, so the distortion and any relaxation energy include that rebonding, which may have a barrier.", "from the edges of orthorhombic HfO₂, eV": {"over_valence": 5.31, "under_conduction": 0.72}, "from the edges of amorphous Al₂O₃, eV": {"over_valence": 5.04, "under_conduction": 0.4}, "at the fixed atoms of charge 0": {"vertical_level_eV": 6.17, "relaxation_energy_eV": 0.87}, "at the fixed atoms of charge −1": {"vertical_level_eV": 4.15, "relaxation_energy_eV": 1.16}, "eV in a cell of twice the area": 5.32}}, {"charges": "0/−2", "eV": {"HSE06": 5.22, "HISS": 5.99, "TASK": 4.83, "r²SCAN": 4.39}, "against orthorhombic HfO₂": {"in the gap": ["HSE06", "HISS", "TASK", "r²SCAN"]}, "in_HSE06": {"both_charges_can_be_the_lowest": true, "mass_weighted_distortion_angstrom_root_u": 9.0, "note": "The two charges differ in their bonds, so the distortion and any relaxation energy include that rebonding, which may have a barrier.", "from the edges of orthorhombic HfO₂, eV": {"over_valence": 5.22, "under_conduction": 0.81}, "from the edges of amorphous Al₂O₃, eV": {"over_valence": 4.95, "under_conduction": 0.49}, "eV in a cell of twice the area": 5.22}}, {"charges": "−1/−2", "eV": {"HSE06": 5.14, "HISS": 5.92, "TASK": 4.76, "r²SCAN": 4.33}, "against orthorhombic HfO₂": {"in the gap": ["HSE06", "HISS", "TASK", "r²SCAN"]}, "in_HSE06": {"both_charges_can_be_the_lowest": false, "mass_weighted_distortion_angstrom_root_u": 3.1, "from the edges of orthorhombic HfO₂, eV": {"over_valence": 5.14, "under_conduction": 0.9}, "from the edges of amorphous Al₂O₃, eV": {"over_valence": 4.87, "under_conduction": 0.57}, "at the fixed atoms of charge −1": {"vertical_level_eV": 5.94, "relaxation_energy_eV": 0.8}, "at the fixed atoms of charge −2": {"vertical_level_eV": 4.29, "relaxation_energy_eV": 0.84}, "eV in a cell of twice the area": 5.12}}], "U = E(q+1) + E(q−1) − 2E(q), in eV, by q": {"0": {"HSE06": 1.16, "HISS": 1.25, "TASK": 1.12, "r²SCAN": 1.05}, "−1": {"HSE06": -0.17, "HISS": -0.15, "TASK": -0.14, "r²SCAN": -0.12}}, "charge_states": [{"charge": "+2", "formation_energy_eV": {"HSE06": -2.91, "HISS": -3.85, "r²SCAN": -1.06}, "in_HSE06": {"net_spin_moment_mu_B": 0, "atoms": [{"atom": "Hf23", "bonds_angstrom": {"O84": 2.021, "O63": 2.065, "O67": 2.119, "O56": 2.136, "O127": 2.25, "O73": 2.257, "O80": 2.273}, "iao_charge": 1.57, "iao_charge_in_the_clean_stack": 1.55}, {"atom": "Hf27", "bonds_angstrom": {"O53": 2.049, "O84": 2.107, "O68": 2.116, "O62": 2.116, "O82": 2.118, "O79": 2.264, "O77": 2.284}, "iao_charge": 1.56, "iao_charge_in_the_clean_stack": 1.56}, {"atom": "Hf32", "bonds_angstrom": {"O99": 2.02, "O108": 2.079, "O79": 2.139, "O85": 2.146, "O84": 2.178, "O120": 2.211, "O69": 2.225}, "iao_charge": 1.56, "iao_charge_in_the_clean_stack": 1.54}, {"atom": "Hf3", "bonds_angstrom": {"O240": 2.014, "O144": 2.041, "O111": 2.045, "O246": 2.088, "O134": 2.123, "O103": 2.286}, "iao_charge": 1.6, "iao_charge_in_the_clean_stack": 1.62}, {"atom": "O127", "bonds_angstrom": {"Hf12": 2.007, "Hf18": 2.114, "Hf23": 2.25}, "bond_angles_degrees": [103.3, 115.5, 140.0], "iao_charge": -0.79, "iao_charge_in_the_clean_stack": -0.76}, {"atom": "Hf7", "bonds_angstrom": {"O132": 2.015, "O147": 2.029, "O91": 2.056, "O116": 2.077, "O106": 2.09, "O246": 2.095}, "iao_charge": 1.52, "iao_charge_in_the_clean_stack": 1.52}, {"atom": "Hf12", "bonds_angstrom": {"O75": 1.975, "O127": 2.007, "O106": 2.071, "O92": 2.092, "O62": 2.197, "O113": 2.234, "O56": 2.83}, "iao_charge": 1.53, "iao_charge_in_the_clean_stack": 1.54}, {"atom": "O84", "bonds_angstrom": {"Hf23": 2.021, "Hf27": 2.107, "Hf32": 2.178}, "bond_angles_degrees": [105.2, 126.6, 127.4], "iao_charge": -0.78, "iao_charge_in_the_clean_stack": -0.78}], "distances_across_the_defect_angstrom": {"Hf27–Hf32": 3.4, "Hf23–Hf27": 3.69, "Hf23–Hf32": 3.76}, "new_bonds_angstrom": {"Hf18–O127": 2.11, "Hf23–O127": 2.25, "Hf27–O84": 2.11, "Hf32–O84": 2.18, "Al177–O267": 2.19}, "broken_bonds_angstrom": {"Hf3–O127": 3.84, "Hf7–O127": 3.78, "Hf12–O84": 3.48, "Hf18–O84": 4.02, "Al203–O246": 2.78}, "largest_move_of_a_host_atom_angstrom": {"within 5 Å": 2.59, "beyond": 0.69}, "included_correction_for_periodic_images_eV": 0.0, "near_atoms_angstrom": {"O84": [0.02, 0.0, -0.08], "Hf23": [-1.81, 0.13, -0.93], "Hf32": [0.57, -1.09, 1.72], "Hf27": [1.7, 1.17, -0.56], "O79": [2.38, -0.58, 0.7], "O99": [-0.68, 0.28, 2.53], "O82": [1.12, 2.25, 1.17], "O85": [-1.15, -2.24, 1.18], "O62": [2.03, -0.44, -1.88], "O80": [-2.13, 1.7, 0.68], "O127": [-0.56, 0.37, -2.78], "O56": [-1.59, -1.9, -1.57], "O53": [0.54, 2.59, -1.47], "O69": [1.19, -2.82, 0.47], "Hf38": [-0.66, 2.32, 2.12], "O63": [-3.28, -0.55, 0.36], "Hf28": [-0.58, -3.38, -0.52], "Hf12": [0.54, -1.22, -3.3], "O75": [0.91, -2.75, -2.09], "O67": [-2.46, 1.87, -1.95], "O120": [2.0, -0.37, 3.25], "O68": [3.47, 1.7, 0.47], "Hf18": [-0.72, 2.44, -3.2], "O108": [0.95, -2.64, 3.05], "O73": [-3.59, -0.41, -2.21], "O77": [3.15, 1.84, -2.2], "O92": [-1.16, -1.96, -4.27], "O91": [1.08, 2.32, -4.14], "O106": [2.05, -0.48, -4.5], "O103": [-2.14, 1.71, -4.61], "O113": [1.23, -2.8, -4.72], "O111": [-3.33, -0.54, -4.83], "Hf7": [1.67, 1.17, -5.73], "O116": [3.46, 1.72, -4.84], "Hf3": [-2.1, 0.17, -6.3], "O246": [-0.13, 0.72, -6.71], "O134": [-1.34, -1.64, -7.09], "O147": [2.51, -0.05, -7.12], "O132": [1.45, 2.66, -7.06], "O144": [-2.56, 1.94, -7.2], "O240": [-3.7, -0.4, -7.38]}}, "change of HSE06's formation energy in a cell of twice the area, eV": 0.12, "higher_forms_without_the_electronic_search": {"r²SCAN": [{"eV_higher": 0.48, "net_spin_moment_mu_B": 0, "new_bonds_angstrom": {"Hf18–O127": 2.16, "Hf27–O84": 2.1, "Hf32–O84": 2.24}, "broken_bonds_angstrom": {"Hf3–O127": 3.0, "Hf12–O84": 3.63, "Hf18–O84": 4.08, "Al203–O246": 2.73}}]}}, {"charge": "+1", "formation_energy_eV": {"HSE06": 2.34, "HISS": 2.1, "r²SCAN": 3.38}, "in_HSE06": {"net_spin_moment_mu_B": 1, "atoms": [{"atom": "Hf23", "bonds_angstrom": {"O84": 2.068, "O63": 2.077, "O67": 2.107, "O56": 2.12, "O73": 2.141, "O80": 2.198}, "iao_charge": 1.41, "iao_charge_in_the_clean_stack": 1.55}, {"atom": "Hf27", "bonds_angstrom": {"O53": 2.033, "O68": 2.079, "O62": 2.084, "O82": 2.117, "O77": 2.187, "O79": 2.22}, "iao_charge": 1.43, "iao_charge_in_the_clean_stack": 1.56}, {"atom": "Hf32", "bonds_angstrom": {"O99": 2.003, "O108": 2.028, "O79": 2.108, "O85": 2.114, "O120": 2.185, "O69": 2.197}, "iao_charge": 1.42, "iao_charge_in_the_clean_stack": 1.54}], "distances_across_the_defect_angstrom": {"Hf27–Hf32": 3.6, "Hf23–Hf27": 3.88, "Hf23–Hf32": 3.91}, "largest_move_of_a_host_atom_angstrom": {"within 5 Å": 0.18, "beyond": 0.05}, "hirshfeld_spins": {"Hf23": 0.25, "Hf27": 0.21, "Hf32": 0.19}, "hyperfine_couplings_MHz": [{"atom": "Hf23", "isotope": "Hf-177", "isotropic": 158.0, "principal_values": [146.1, 147.8, 180.1]}, {"atom": "Hf27", "isotope": "Hf-177", "isotropic": 86.3, "principal_values": [78.5, 80.2, 100.2]}, {"atom": "Hf32", "isotope": "Hf-177", "isotropic": 55.6, "principal_values": [47.0, 48.5, 71.3]}, {"atom": "O84", "isotope": "O-17", "isotropic": -17.1, "principal_values": [-26.5, -12.6, -12.2]}], "localised_orbitals": [{"eV": 2.93, "spin": "up", "filling": 1.0, "share_on_the_near_atoms": 0.89, "largest_shares": {"Hf23": 0.21, "Hf27": 0.16, "Hf32": 0.14, "O84": 0.07}}, {"eV": 4.94, "spin": "down", "filling": 0.0, "share_on_the_near_atoms": 0.85, "largest_shares": {"Hf23": 0.18, "Hf27": 0.16, "Hf32": 0.14, "O79": 0.06}}, {"eV": 5.81, "spin": "up", "filling": 0.0, "share_on_the_near_atoms": 0.66, "largest_shares": {"Hf23": 0.12, "Hf27": 0.11, "Hf32": 0.1, "Hf28": 0.05}}], "included_correction_for_periodic_images_eV": 0.04, "near_atoms_angstrom": {"Hf23": [-1.95, 0.13, -0.9], "Hf32": [0.56, -1.15, 1.81], "Hf27": [1.76, 1.24, -0.6], "O79": [2.23, -0.5, 0.71], "O84": [-0.53, 0.38, -2.39], "O99": [-0.68, 0.27, 2.48], "O82": [1.11, 2.22, 1.16], "O62": [2.01, -0.4, -1.87], "O80": [-2.12, 1.66, 0.67], "O85": [-1.16, -2.23, 1.22], "O56": [-1.73, -1.91, -1.4], "O53": [0.55, 2.63, -1.44], "O69": [1.19, -2.82, 0.52], "Hf38": [-0.66, 2.32, 2.11], "O63": [-3.35, -0.58, 0.45], "Hf28": [-0.59, -3.35, -0.51], "O75": [0.86, -2.67, -2.07], "O67": [-2.52, 1.89, -1.92], "O120": [1.98, -0.39, 3.29], "O68": [3.48, 1.71, 0.48], "O108": [0.92, -2.67, 3.11], "O73": [-3.62, -0.38, -2.13], "O77": [3.14, 1.88, -2.17]}}, "change of HSE06's formation energy in a cell of twice the area, eV": 0.01}, {"charge": "0", "formation_energy_eV": {"HSE06": 6.49, "HISS": 6.92, "r²SCAN": 6.78}, "in_HSE06": {"net_spin_moment_mu_B": 0, "atoms": [{"atom": "Hf23", "bonds_angstrom": {"O84": 2.077, "O63": 2.1, "O56": 2.119, "O67": 2.146, "O80": 2.221, "O73": 2.301}, "iao_charge": 1.32, "iao_charge_in_the_clean_stack": 1.55}, {"atom": "Hf27", "bonds_angstrom": {"O53": 2.036, "O62": 2.102, "O82": 2.118, "O68": 2.138, "O79": 2.225, "O77": 2.326}, "iao_charge": 1.31, "iao_charge_in_the_clean_stack": 1.56}, {"atom": "Hf32", "bonds_angstrom": {"O99": 2.007, "O108": 2.098, "O85": 2.115, "O79": 2.12, "O120": 2.225, "O69": 2.227}, "iao_charge": 1.33, "iao_charge_in_the_clean_stack": 1.54}], "distances_across_the_defect_angstrom": {"Hf27–Hf32": 3.41, "Hf23–Hf27": 3.63, "Hf23–Hf32": 3.68}, "largest_move_of_a_host_atom_angstrom": {"within 5 Å": 0.11, "beyond": 0.02}, "localised_orbitals": [{"eV": 3.39, "spin": "both", "filling": 1.0, "share_on_the_near_atoms": 0.89, "largest_shares": {"Hf23": 0.22, "Hf27": 0.2, "Hf32": 0.17, "O79": 0.04}}, {"eV": 5.9, "spin": "both", "filling": 0.0, "share_on_the_near_atoms": 0.69, "largest_shares": {"Hf23": 0.13, "Hf32": 0.11, "Hf27": 0.07, "Hf28": 0.06}}], "included_correction_for_periodic_images_eV": 0.0, "near_atoms_angstrom": {"Hf23": [-1.81, 0.12, -0.82], "Hf27": [1.66, 1.17, -0.54], "Hf32": [0.54, -1.1, 1.74], "O79": [2.31, -0.54, 0.71], "O84": [-0.55, 0.37, -2.46], "O99": [-0.71, 0.26, 2.53], "O82": [1.12, 2.25, 1.2], "O62": [2.02, -0.41, -1.88], "O85": [-1.16, -2.26, 1.24], "O80": [-2.16, 1.69, 0.72], "O56": [-1.72, -1.91, -1.4], "O53": [0.54, 2.62, -1.43], "O69": [1.21, -2.83, 0.51], "Hf38": [-0.67, 2.3, 2.11], "O63": [-3.32, -0.58, 0.46], "Hf28": [-0.57, -3.34, -0.51], "O75": [0.87, -2.69, -2.07], "O67": [-2.48, 1.86, -1.88], "O120": [1.98, -0.37, 3.27], "O68": [3.45, 1.7, 0.49], "O108": [0.92, -2.65, 3.09], "O73": [-3.63, -0.4, -2.12], "O77": [3.15, 1.87, -2.19]}}, "change of HSE06's formation energy in a cell of twice the area, eV": 0.0}, {"charge": "−1", "formation_energy_eV": {"HSE06": 11.79, "HISS": 12.99, "r²SCAN": 11.23}, "in_HSE06": {"net_spin_moment_mu_B": 1, "atoms": [{"atom": "Hf23", "bonds_angstrom": {"O63": 2.108, "O84": 2.131, "O56": 2.144, "O67": 2.171, "O80": 2.237, "O73": 2.394}, "iao_charge": 1.22, "iao_charge_in_the_clean_stack": 1.55}, {"atom": "Hf27", "bonds_angstrom": {"O53": 2.044, "O62": 2.12, "O82": 2.133, "O79": 2.25, "O84": 2.405, "O68": 2.479, "O77": 2.771}, "iao_charge": 1.15, "iao_charge_in_the_clean_stack": 1.56}, {"atom": "Hf32", "bonds_angstrom": {"O99": 2.016, "O108": 2.101, "O85": 2.103, "O79": 2.11, "O120": 2.234, "O69": 2.234}, "iao_charge": 1.31, "iao_charge_in_the_clean_stack": 1.54}], "distances_across_the_defect_angstrom": {"Hf23–Hf27": 3.18, "Hf27–Hf32": 3.28, "Hf23–Hf32": 3.57}, "new_bonds_angstrom": {"Hf27–O84": 2.4}, "largest_move_of_a_host_atom_angstrom": {"within 5 Å": 0.43, "beyond": 0.08}, "hirshfeld_spins": {"Hf23": 0.24, "Hf27": 0.23, "Hf32": 0.08, "Hf38": 0.07}, "hyperfine_couplings_MHz": [{"atom": "Hf23", "isotope": "Hf-177", "isotropic": -21.9, "principal_values": [-31.9, -24.7, -9.1]}, {"atom": "O80", "isotope": "O-17", "isotropic": -11.0, "principal_values": [-18.0, -7.5, -7.3]}, {"atom": "Hf27", "isotope": "Hf-177", "isotropic": 7.6, "principal_values": [-1.1, 7.6, 16.4]}, {"atom": "Hf32", "isotope": "Hf-177", "isotropic": 8.7, "principal_values": [5.2, 6.8, 14.0]}], "localised_orbitals": [{"eV": 2.85, "spin": "up", "filling": 1.0, "share_on_the_near_atoms": 0.9, "largest_shares": {"Hf27": 0.26, "Hf23": 0.22, "Hf32": 0.13, "O84": 0.04}}, {"eV": 3.2, "spin": "down", "filling": 1.0, "share_on_the_near_atoms": 0.9, "largest_shares": {"Hf27": 0.27, "Hf23": 0.22, "Hf32": 0.15, "O99": 0.05}}, {"eV": 4.46, "spin": "up", "filling": 1.0, "share_on_the_near_atoms": 0.87, "largest_shares": {"Hf23": 0.2, "Hf27": 0.19, "Hf32": 0.08, "O80": 0.05}}, {"eV": 5.7, "spin": "down", "filling": 0.0, "share_on_the_near_atoms": 0.79, "largest_shares": {"Hf27": 0.15, "Hf23": 0.14, "Hf32": 0.08, "Hf38": 0.07}}, {"eV": 6.16, "spin": "up", "filling": 0.0, "share_on_the_near_atoms": 0.48, "largest_shares": {"Hf27": 0.1, "Hf32": 0.07, "Hf23": 0.07, "Hf28": 0.04}}], "included_correction_for_periodic_images_eV": 0.04, "near_atoms_angstrom": {"Hf27": [1.29, 1.04, -0.57], "Hf23": [-1.75, 0.12, -0.72], "Hf32": [0.5, -1.15, 1.75], "O84": [-0.31, 0.44, -2.26], "O79": [2.24, -0.55, 0.71], "O99": [-0.76, 0.22, 2.53], "O82": [1.12, 2.25, 1.18], "O62": [2.09, -0.41, -1.89], "O85": [-1.18, -2.32, 1.27], "O80": [-2.27, 1.7, 0.77], "O56": [-1.74, -1.92, -1.4], "Hf38": [-0.69, 2.25, 2.04], "O69": [1.23, -2.89, 0.55], "O53": [0.66, 2.74, -1.51], "Hf28": [-0.57, -3.31, -0.5], "O63": [-3.31, -0.6, 0.5], "O75": [0.88, -2.67, -2.06], "O67": [-2.41, 1.84, -1.86], "O120": [1.95, -0.38, 3.27], "O68": [3.44, 1.68, 0.5], "O73": [-3.63, -0.39, -2.12], "O108": [0.89, -2.69, 3.13], "O77": [3.28, 1.88, -2.31]}}, "change of HSE06's formation energy in a cell of twice the area, eV": 0.02}, {"charge": "−2", "formation_energy_eV": {"HSE06": 16.93, "HISS": 18.91, "r²SCAN": 15.55}, "in_HSE06": {"net_spin_moment_mu_B": 0, "atoms": [{"atom": "Hf23", "bonds_angstrom": {"O63": 2.116, "O84": 2.137, "O56": 2.17, "O67": 2.241, "O80": 2.247, "O73": 2.509}, "iao_charge": 1.13, "iao_charge_in_the_clean_stack": 1.55}, {"atom": "Hf27", "bonds_angstrom": {"O53": 2.064, "O82": 2.121, "O62": 2.152, "O79": 2.236, "O84": 2.372, "O68": 2.61}, "iao_charge": 1.07, "iao_charge_in_the_clean_stack": 1.56}, {"atom": "Hf32", "bonds_angstrom": {"O99": 2.027, "O85": 2.1, "O79": 2.12, "O108": 2.123, "O69": 2.228, "O120": 2.266}, "iao_charge": 1.25, "iao_charge_in_the_clean_stack": 1.54}, {"atom": "O77", "bonds_angstrom": {"Hf16": 2.032, "Hf11": 2.034, "Hf25": 2.16}, "bond_angles_degrees": [106.5, 115.8, 118.8], "iao_charge": -0.76, "iao_charge_in_the_clean_stack": -0.78}], "distances_across_the_defect_angstrom": {"Hf23–Hf27": 3.05, "Hf27–Hf32": 3.22, "Hf23–Hf32": 3.46}, "new_bonds_angstrom": {"Hf27–O84": 2.37}, "broken_bonds_angstrom": {"Hf27–O77": 2.89}, "largest_move_of_a_host_atom_angstrom": {"within 5 Å": 0.49, "beyond": 0.1}, "localised_orbitals": [{"eV": 2.97, "spin": "both", "filling": 1.0, "share_on_the_near_atoms": 0.9, "largest_shares": {"Hf27": 0.26, "Hf23": 0.23, "Hf32": 0.14, "O99": 0.05}}, {"eV": 4.56, "spin": "both", "filling": 1.0, "share_on_the_near_atoms": 0.86, "largest_shares": {"Hf23": 0.18, "Hf27": 0.17, "Hf32": 0.09, "Hf38": 0.07}}, {"eV": 6.18, "spin": "both", "filling": 0.0, "share_on_the_near_atoms": 0.64, "largest_shares": {"Hf27": 0.15, "Hf32": 0.1, "Hf23": 0.08, "Hf38": 0.04}}], "included_correction_for_periodic_images_eV": 0.18, "near_atoms_angstrom": {"Hf27": [1.22, 1.02, -0.54], "Hf23": [-1.69, 0.09, -0.65], "Hf32": [0.49, -1.16, 1.72], "O84": [-0.32, 0.45, -2.25], "O79": [2.24, -0.53, 0.71], "O99": [-0.79, 0.18, 2.53], "O82": [1.17, 2.28, 1.17], "O62": [2.09, -0.38, -1.92], "O85": [-1.18, -2.37, 1.31], "O80": [-2.33, 1.7, 0.79], "O56": [-1.8, -1.95, -1.38], "Hf38": [-0.67, 2.17, 1.95], "O53": [0.7, 2.74, -1.54], "O69": [1.27, -2.92, 0.58], "Hf28": [-0.55, -3.27, -0.49], "O63": [-3.3, -0.62, 0.52], "O75": [0.88, -2.66, -2.06], "O67": [-2.41, 1.83, -1.87], "O120": [1.95, -0.38, 3.26], "O68": [3.5, 1.68, 0.54], "O108": [0.88, -2.69, 3.14], "O73": [-3.67, -0.39, -2.12], "O77": [3.31, 1.89, -2.33], "Hf16": [3.84, 0.12, -3.17], "Hf25": [4.84, 2.35, -0.87], "Hf11": [2.74, 3.42, -3.54]}}, "change of HSE06's formation energy in a cell of twice the area, eV": 0.0, "higher_forms_without_the_electronic_search": {"HSE06": [{"eV_higher": 0.05, "net_spin_moment_mu_B": 0, "new_bonds_angstrom": {"Hf22–O82": 2.52}}], "r²SCAN": [{"eV_higher": 0.08, "net_spin_moment_mu_B": 0, "new_bonds_angstrom": {"Hf22–O82": 2.55}}, {"eV_higher": 1.2, "net_spin_moment_mu_B": 0, "new_bonds_angstrom": {"Hf19–O84": 2.19}, "broken_bonds_angstrom": {"Hf18–O84": 3.02}}]}}], "to_add_to_HSE06's_formation_energies_eV": {"with O from orthorhombic HfO₂ that is in equilibrium with the element Hf": -5.42}, "agreement_of_the_functionals": {"formation_energies_of_one_sign": "5 of 5"}, "run_times": ["r²SCAN relaxation in our DFT code, 12 runs (284 to 285 atoms): 126 to 805 s each on 16 vCPUs (AMD EPYC, Intel Xeon).", "search of the defect's forms with the learned potential PET-MAD, 2 runs (284 atoms): 166 to 251 s each on 16 vCPUs (AMD EPYC).", "r²SCAN single point with a search for lower states in our DFT code, 6 runs (284 to 285 atoms): 285 to 1,349 s each on 16 vCPUs (AMD EPYC, AMD EPYC 9755, Intel Xeon, Intel Xeon Platinum 8488C).", "r²SCAN rough single points on the proposed forms in our DFT code (284 atoms): 60 s on 16 vCPUs (Intel Xeon).", "relaxations with a learned potential, and not DFT, 10 runs (284 atoms): 5 to 15 s each on one shared H100.", "HSE06 relaxation in our DFT code, 7 runs (284 to 285 atoms): 403 to 969 s each on 32 vCPUs (AMD EPYC, Intel Xeon).", "HSE06 single point with a search for lower states in our DFT code (285 atoms): 61 s on one H200.", "HSE06 single point with a search for lower states in our DFT code, 5 runs (284 atoms): 1,132 to 3,392 s each on 32 vCPUs (AMD EPYC, Intel Xeon).", "HISS single point with a search for lower states in our DFT code, 5 runs (284 atoms): 70 to 87 s each on one H100.", "HISS single point with a search for lower states in our DFT code (285 atoms): 80 s on one H200.", "TASK single point with a search for lower states in our DFT code, 5 runs (284 atoms): 20 to 29 s each on one H100.", "TASK single point with a search for lower states in our DFT code (285 atoms): 379 s on 16 vCPUs (AMD EPYC).", "HSE06 single point with a search for lower states in our DFT code, 7 runs (284 atoms): 54 to 79 s each on one H100.", "r²SCAN relaxation in our DFT code (285 atoms): 14 s on one H100.", "HSE06 relaxation in our DFT code, 6 runs (569 to 570 atoms): 36 to 132 s each on one H100."]}